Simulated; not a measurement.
{"formula": "CaMg2Zn2Sn2", "space_group": "R-3m", "property": "relaxed structure and formation energy", "method": {"name": "r²SCAN", "program": "dft", "known_error": "On alloys and other crystals with few anions or none in our tests, it missed measured formation enthalpies by 0.05 eV per atom and volumes by 1.5% on average. Its competing phases and elements may have used any of our builds. Put on one zero, their energies agreed within 0.13 meV per atom in nine of ten, but about one magnetic run in fifty ended in another state."}, "notes": ["A learned potential took the relaxation's first steps, and DFT finished it. No distortion of lower symmetry was looked for, except any that an order of spins or orbitals brings, so the crystal may be unstable against one.", "The values with spin–orbit coupling rest on a further run, with no atom moved. All the others leave it out.", "The hull is built from a list of measured and predicted phases of these elements, in the same method. Most of those were relaxed by a learned potential and then loosely by DFT, which in a few left the potential's cell as it was.", "The states at the Fermi level are averaged over about 0.1 eV.", "Our list of phases has no other structure of this formula, so none was compared.", "r²SCAN puts grey tin, the reference for Sn, about 0.1 eV per atom too far below white tin, the metal (against the real difference in Mehl et al., arXiv:2010.07168). So a metal's formation energy can be about 0.1 eV too high for each Sn atom, as our fit to measured intermetallics also finds, with a wide scatter. That changes its energy above the hull only where elemental Sn is a competing phase."], "structure": {"cell": {"a": 4.635, "c": 25.367}, "sites": [["Ca", "3a", 0, 0, 0], ["Mg", "6c", 0, 0, 0.1384], ["Zn", "6c", 0, 0, 0.4486], ["Sn", "6c", 0, 0, 0.2571]], "relaxed_in": "r²SCAN", "before_relaxation": {"source": "a calculated one from the Alexandria database", "space_group": "R-3m", "cell": {"a": 4.698, "c": 25.22}, "sites": [["Ca", "3a", 0, 0, 0], ["Mg", "6c", 0, 0, 0.1381], ["Zn", "6c", 0, 0, 0.4469], ["Sn", "6c", 0, 0, 0.2584]]}}, "values": {"formation_energy_eV_per_atom": -0.275, "energy_above_hull_meV_per_atom": 101, "cohesive_energy_eV_per_atom": 2.41, "band_gap_eV": 0.0, "states_at_fermi_level_per_eV_per_atom": 0.18, "unenhanced_sommerfeld_coefficient_mJ_per_K2_per_mol_of_atoms": 0.42, "density_g_per_cm3": 4.82, "volume_Å3_per_atom": 22.48, "magnetic_order": "none", "formation_energy_with_spin_orbit_eV_per_atom": -0.275, "band_gap_with_spin_orbit_eV": 0.0, "states_at_fermi_level_with_spin_orbit_per_eV_per_atom": 0.18, "dimensions_of_bonding": 3, "is_polar": false, "nearest_neighbours_Å": {"Zn–Zn": 2.61, "Mg–Zn": 2.74, "Zn–Sn": 2.85, "Ca–Sn": 3.3}, "neighbours": {"Ca": "6 Sn at 3.30 Å and 2 Mg at 3.51 Å", "Mg": "3 Zn at 2.74 Å, 4 Sn (1 at 3.01 and 3 at 3.11 Å), 3 Mg at 3.04 Å and 1 Ca at 3.51 Å [3 more Zn at 3.35 Å]", "Zn": "1 Zn at 2.61 Å, 3 Mg at 2.74 Å and 3 Sn at 2.85 Å", "Sn": "3 Zn at 2.85 Å, 4 Mg (1 at 3.01 and 3 at 3.11 Å) and 3 Ca at 3.30 Å"}, "shortest_distances_of_other_pairs_Å": {"Ca–Zn": 3.96}, "lowest_mixture_of_other_formulas": [{"formula": "Mg2Sn", "space_group": "Fm-3m", "share_of_atoms": 0.429, "formation_energy_eV_per_atom": -0.26, "structure_is_from": "the Materials Project"}, {"formula": "CaZnSn", "space_group": "P6_3mc", "share_of_atoms": 0.392, "formation_energy_eV_per_atom": -0.59, "structure_is_from": "the Materials Project"}, {"formula": "Ca4Zn51", "space_group": "R-3", "share_of_atoms": 0.167, "formation_energy_eV_per_atom": -0.196, "structure_is_from": "the Materials Project"}, {"formula": "Sn", "share_of_atoms": 0.012}], "energy_above_that_mixture_meV_per_atom": 101}, "notes_on_the_results": {"notes": ["The formation energy is relative to fcc Ca, hcp Mg, hcp Zn and grey Sn.", "No moments survive from a start with parallel spins.", "Its electrons could fill whole bands, but these overlap the next by at least 1.16 eV."]}, "run_times": {"relaxation_and_ground_state": ["The learned potential PET-MAD, first guess at the structure, which DFT may not use (7 atoms): 13 s on 4 vCPUs (AMD EPYC).", "r²SCAN single point, 4 runs (7 atoms): from 7 s (256 k-points, light settings) to 12 s (256 k-points, spin-polarised, light settings) on 4 vCPUs (AMD EPYC), summing to 39 s.", "r²SCAN relaxation (7 atoms, 256 k-points, 5 steps): 16 s on 4 vCPUs (AMD EPYC).", "r²SCAN relaxation (7 atoms, 578 k-points, 4 steps): 10 s on 16 vCPUs (AMD EPYC).", "r²SCAN single point with band energies (7 atoms, 338 k-points, bands at 154 k-points): 26 s on 4 vCPUs (AMD EPYC).", "r²SCAN single point with density of states (7 atoms, 196 k-points, 1,568-point k-mesh for the density of states): 14 s on 4 vCPUs (AMD EPYC).", "r²SCAN+SOC single point with density of states (7 atoms, 196 k-points, 1,568-point k-mesh for the density of states): 24 s on 16 vCPUs (AMD EPYC).", "Together these used 16 vCPU-minutes."]}}